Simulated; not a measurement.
{"formula": "Ca5Al2Sb6", "space_group": "Pbam", "property": "Seebeck coefficient against doping and temperature", "of": {"carriers": "holes"}, "method": {"name": "Boltzmann equation at a constant relaxation time, on r²SCAN's bands with spin–orbit coupling and without rVV10", "program": "The DFT code and BoltzTraP2 26.3.1", "known_error": "In our tests on 18 doped crystals with gaps under 1 eV in r²SCAN, it missed 76 measured coefficients by 24 μV/K in the median, and nine in ten by under 100. Our checks add no k-points between the lines that a note describes, so a value can occasionally be off by several times what they show, above all where many bands cross near an edge, as in a supercell."}, "notes": ["Each mass is that of one parabolic band with as many holes and the same conductivity or Seebeck coefficient. Those are of the holes alone, and count the undoped crystal's own among them.", "The values without an axis are for grains of all orientations side by side.", "While one sign of carrier conducts, the coefficient depends on how the relaxation time changes with energy, and not on its length. The second set of values has scattering in proportion to the density of states, which in doped crystals missed measurements by more, nearly always falling short, and sometimes had the wrong sign.", "The highest power factor is sought among the dopings of 10¹⁷ to 10²¹ per cm³ that give the coefficient the carriers' own sign, and leave the Fermi level within 0.5 eV of the gap.", "Doping only moves the Fermi level in the static crystal's bands, which is crude at 10²¹ per cm³. Phonon drag and polarons are left out, and whether the crystal can be so doped or so heated isn't calculated."], "caution": "Some of these results are doubtful; see the notes after them.", "structure": {"cell": {"a": 12.033, "b": 14.018, "c": 4.456}, "sites": [["Ca", "2a", 0, 0, 0], ["Ca", "4g", 0.0922, 0.2477, 0], ["Ca", "4g", 0.1742, 0.513, 0], ["Al", "4h", 0.169, 0.7117, 0.5], ["Sb", "4g", 0.1612, 0.8212, 0], ["Sb", "4h", 0.0241, 0.4002, 0.5], ["Sb", "4h", 0.1562, 0.0939, 0.5]], "relaxed_in": "r²SCAN+rVV10", "starting_structure": "a calculated one from the Materials Project"}, "values": {"net_doping_per_cm3": [1e+18, 1e+19, 1e+20, 1e+21], "seebeck_coefficient_microvolt_per_K": {"300 K": [513, 321, 141, 8], "600 K": [59, 301, 194, 24], "900 K": [39, 103, 205, 44]}, "seebeck_coefficient_with_scattering_by_density_of_states_microvolt_per_K": {"300 K": [452, 265, 117, -9], "600 K": [2, 259, 182, -6], "900 K": [28, 85, 192, 6]}, "seebeck_coefficient_by_axis_microvolt_per_K": {"a": {"300 K": [490, 296, 120, 41], "600 K": [206, 327, 182, 94], "900 K": [95, 156, 219, 123]}, "b": {"300 K": [480, 300, 127, 25], "600 K": [-277, 65, 172, 32], "900 K": [-222, -185, 120, 46]}, "c": {"300 K": [520, 327, 145, 5], "600 K": [192, 340, 197, 17], "900 K": [144, 192, 214, 35]}}, "conductivity_over_relaxation_time_1e18_per_ohm_m_s": {"300 K": [0.059, 0.59, 5.5, 32], "600 K": [0.36, 0.63, 5.0, 32], "900 K": [1.6, 1.7, 4.8, 30]}, "conductivity_over_relaxation_time_by_axis_1e18_per_ohm_m_s": {"a": {"300 K": [0.014, 0.14, 1.1, 6.3], "600 K": [0.053, 0.12, 0.93, 7.4], "900 K": [0.25, 0.28, 0.89, 8.4]}, "b": {"300 K": [0.022, 0.21, 1.7, 6.4], "600 K": [0.31, 0.26, 1.5, 6.7], "900 K": [1.3, 1.2, 1.5, 6.7]}, "c": {"300 K": [0.14, 1.4, 14, 84], "600 K": [0.72, 1.5, 13, 81], "900 K": [3.2, 3.6, 12, 76]}}, "undoped_seebeck_coefficient_microvolt_per_K": {"300 K": -50, "600 K": 1, "900 K": 32}, "undoped_seebeck_coefficient_with_scattering_by_density_of_states_microvolt_per_K": {"300 K": -162, "600 K": -50, "900 K": 21}, "undoped_seebeck_coefficient_by_axis_microvolt_per_K": {"a": {"300 K": 314, "600 K": 160, "900 K": 87}, "b": {"300 K": -504, "600 K": -304, "900 K": -226}, "c": {"300 K": 171, "600 K": 141, "900 K": 138}}, "undoped_conductivity_over_relaxation_time_1e18_per_ohm_m_s": {"300 K": 0.0057, "600 K": 0.36, "900 K": 1.6}, "undoped_conductivity_over_relaxation_time_by_axis_1e18_per_ohm_m_s": {"a": {"300 K": 0.00089, "600 K": 0.05, "900 K": 0.25}, "b": {"300 K": 0.0058, "600 K": 0.34, "900 K": 1.4}, "c": {"300 K": 0.01, "600 K": 0.68, "900 K": 3.2}}, "undoped_carriers_of_each_sign_per_cm3": {"300 K": 4.4e+16, "600 K": 3.3e+18, "900 K": 1.8e+19}, "fermi_level_below_the_valence_band_top_eV": {"300 K": [-0.09, -0.03, 0.05, 0.36], "600 K": [-0.16, -0.11, 0.02, 0.35], "900 K": [-0.17, -0.15, -0.02, 0.33]}, "conductivity_mass_in_electron_masses": {"300 K": [0.48, 0.48, 0.51, 0.88], "600 K": [0.54, 0.54, 0.56, 0.89], "900 K": [0.6, 0.6, 0.61, 0.93]}, "seebeck_mass_in_electron_masses": {"300 K": [1.2, 1.2, 1.2, null], "600 K": [1.0, 1.0, 0.99, 0.4], "900 K": [0.89, 0.89, 0.85, 0.49]}, "highest_power_factor_over_relaxation_time_1e10_W_per_m_K2_s": {"300 K": 11, "600 K": 19, "900 K": 23}, "doping_at_that_power_factor_per_cm3": {"300 K": 8e+19, "600 K": 1e+20, "900 K": 2e+20}, "seebeck_coefficient_at_that_power_factor_microvolt_per_K": {"300 K": 155, "600 K": 175, "900 K": 166}, "gap_of_these_bands_eV": 0.33}, "ground_state": {"method": "r²SCAN+rVV10", "program": "dft", "energy_above_hull_meV_per_atom": 0, "magnetic_order": "none"}, "notes_on_the_results": {"notes": ["The undoped crystal's own electrons and holes change the coefficient by 10 μV/K or more up to 10¹⁹ per cm³ at 600 K and up to 10²⁰ at 900 K, and the second set's often at heavier doping and lower temperature too. Those values hang on the gap, and on giving electrons and holes the same relaxation time. r²SCAN usually makes a gap too narrow. HSE06 gives these bands a gap of 0.55 eV.", "The bands have a gap of 0.33 eV, against a gap of 0.39 eV without spin–orbit coupling.", "The sums count the calculated bands' states within 1.2 eV of the band edges, with BoltzTraP2's limit on the Fermi function's argument (fd._FD_XMAX) set to 60. For the second set, our script finds the mean squared velocity at each energy in bins of 0.005 meV, on up to eight randomly shifted k-meshes.", "BoltzTraP2 interpolated the bands from 308 k-points that symmetry leaves distinct, and misses further points near the edges by about 1 meV. The crystal's lattice planes lie up to 14.0 Å apart, so each k-point near a band edge was put on a line of 12 across the zone, at right angles to those planes. As a check, the sums were repeated with lines of half as many, and with a Fourier series that is smoother from one line to the next, each time with other random shifts. That changes the given tables of Seebeck coefficients and conductivities by 2% or less, with a coefficient's size taken as at least 86 μV/K and at most 500. A Seebeck mass is also null where the coefficient is under 10 μV/K in size.", "The undoped values hang on the gap, and the coefficient above all on the assumption that electrons and holes have the same relaxation time. At 600 K the two sets disagree even in its sign, so the bands alone don't settle it. At 300 K they hold only for a perfect crystal, since a real one's defects can outnumber so few carriers.", "The remaining notes are on the crystal's structure and ground state.", "The ground state's band edges weren't searched for again with spin–orbit coupling, so its gap with that may be too wide.", "In r²SCAN+rVV10, a gap as narrow as this crystal's is often half the real one, or less."]}, "run_times": {"this_property": ["r²SCAN single point, 2 runs (26 atoms): 22 s (12 k-points) and 56 s (81 k-points) on 4 vCPUs (Intel Xeon).", "r²SCAN single point with band energies (26 atoms, 40 k-points, bands at 71 k-points): 4 s on one H100 GPU.", "r²SCAN single point with band energies, 2 runs (26 atoms, 40 k-points): 28 s (bands at 12 k-points) and 73 s (bands at 7 k-points) on 4 vCPUs.", "r²SCAN+SOC single point with band energies, 3 runs (26 atoms, 32 k-points): from 51 s (bands at 20 k-points) to 3.1 min (bands at 106 k-points) on 16 vCPUs (AMD EPYC), summing to 6.5 min.", "r²SCAN+SOC single point with band energies (26 atoms, 32 k-points, bands at 138 k-points): 5.9 min on 16 vCPUs (Intel Xeon).", "BoltzTraP2, band interpolation and Boltzmann transport, 3 runs (26 atoms, 18 bands): from 9 s (308 irreducible k-points) to 11 s (260 irreducible k-points) on 4 vCPUs (Intel Xeon), summing to 30 s.", "Together these used 3.6 vCPU-hours and 4 s of an H100."]}}